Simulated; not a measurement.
{"material": "amorphous Zr₅₀Ta₂₈Nb₂₂ oxide", "nominal_atomic_percent": {"Nb": 6.77, "O": 69.23, "Ta": 8.62, "Zr": 15.38}, "how_its_cells_were_made": "The learned potential PET-MAD-S 1.6 cooled 6 melts of about 104 atoms (starting temperature 3700 to 4500 K) at 82 to 99 K/ps, with its pressure corrected to DFT's, to 45% of their starting temperature, and then to 300 K in a few ps. VASP, in r²SCAN+rVV10 without spin, then relaxed each glass's atoms and volume at 0 K. Springs kept the hot anions from pairing. So fast a quench leaves more disorder than a real glass has, and the composition may really crystallise or unmix.", "cell": "Number 6 of 6. One cell's values scatter about the glass's.", "atoms_in_the_cell": {"Nb": 7, "O": 72, "Ta": 9, "Zr": 16}, "structure": {"method": "A learned potential's quench, last relaxed in r²SCAN+rVV10 by our DFT code.", "cubic_cell_side_angstrom": 11.17, "positions_angstrom": {"Nb": [[5.29, 8.77, 10.64], [5.39, 8.67, 3.19], [5.3, 0.22, 5.02], [1.1, 10.85, 9.56], [7.5, 6.31, 5.54], [1.08, 4.41, 8.88], [0.14, 8.69, 4.7]], "O": [[10.46, 1.09, 4.05], [8.54, 8.24, 8.32], [6.98, 8.0, 10.56], [0.78, 5.54, 2.09], [5.36, 1.67, 3.59], [10.14, 9.99, 5.82], [2.17, 0.04, 2.37], [10.81, 3.79, 9.96], [6.28, 1.73, 5.87], [3.41, 5.72, 2.08], [3.48, 8.65, 6.9], [4.17, 3.08, 5.47], [10.39, 4.02, 4.61], [1.28, 10.08, 4.74], [3.61, 0.09, 5.61], [8.26, 6.02, 3.84], [8.7, 5.56, 6.57], [9.55, 6.74, 1.54], [0.12, 6.62, 4.27], [4.07, 7.23, 10.2], [8.2, 2.81, 7.35], [6.21, 10.44, 0.24], [1.84, 7.64, 0.64], [2.37, 7.51, 4.91], [4.0, 3.97, 0.16], [0.19, 7.81, 6.55], [8.02, 8.19, 5.75], [5.29, 4.35, 3.25], [0.86, 8.41, 2.64], [7.9, 10.7, 6.49], [0.87, 9.97, 0.27], [1.58, 3.96, 6.55], [6.83, 5.68, 1.05], [1.58, 1.67, 4.84], [9.1, 9.16, 0.53], [7.53, 10.8, 9.01], [6.0, 7.32, 6.93], [5.61, 2.01, 8.99], [2.33, 3.11, 2.96], [5.16, 9.33, 8.88], [10.9, 5.06, 7.58], [10.77, 1.97, 6.96], [5.18, 7.13, 4.31], [1.48, 10.99, 7.52], [2.38, 3.12, 9.04], [7.74, 0.21, 3.94], [6.21, 2.91, 1.21], [3.35, 8.36, 2.76], [1.71, 5.32, 10.53], [2.04, 8.96, 9.18], [3.46, 5.76, 6.58], [6.0, 9.56, 5.04], [5.56, 7.95, 1.46], [9.67, 3.51, 1.73], [10.6, 10.12, 9.0], [2.19, 5.18, 4.37], [3.06, 0.35, 9.38], [7.75, 0.81, 1.44], [1.75, 6.26, 8.3], [8.95, 1.56, 10.43], [3.73, 9.67, 0.37], [7.34, 8.7, 3.01], [10.42, 1.04, 1.54], [11.09, 7.45, 10.07], [6.23, 4.87, 5.71], [5.5, 10.98, 7.13], [4.94, 10.52, 3.02], [7.81, 3.07, 3.99], [9.78, 9.12, 3.6], [1.05, 2.67, 0.93], [4.13, 1.3, 0.57], [0.4, 1.22, 10.16]], "Ta": [[6.06, 3.3, 4.68], [2.35, 9.55, 1.55], [2.47, 3.35, 4.96], [5.43, 4.53, 1.41], [2.23, 7.25, 9.95], [8.36, 9.81, 4.75], [4.32, 7.24, 6.06], [2.09, 6.73, 3.1], [10.35, 2.45, 0.12]], "Zr": [[0.97, 1.51, 2.75], [8.87, 1.65, 2.94], [6.97, 9.22, 7.56], [0.3, 0.46, 5.95], [5.66, 0.88, 1.66], [10.03, 5.2, 3.07], [7.05, 1.27, 7.78], [10.84, 8.11, 0.8], [9.8, 3.65, 6.55], [1.33, 6.02, 6.16], [3.57, 10.45, 7.64], [2.18, 4.31, 1.15], [10.43, 8.26, 8.32], [8.19, 10.86, 10.91], [7.67, 7.54, 1.27], [3.95, 2.15, 9.99]]}}, "density": {"method": "The volume that VASP's r²SCAN+rVV10 gave after the learned potential's quench.", "known_error": "It was 4% from the measured density (root mean square) in 45 oxide glasses and dense films.", "g_per_cm3": 5.83}, "thermal_conductivity": {"method": "Calculated by the harmonic theory of Allen and Feldman, in r²SCAN+rVV10 without spin, by our plane-wave PAW DFT code. That relaxed the cell's atoms again at its volume, to 0.003 eV/Å, and found its force constants by perturbation theory, at 500 eV and Γ. They were interpolated to 4×4×4 wavevectors, with the long-ranged forces of the Born charges. A mode's diffusivity sums its couplings to the others by the heat flux, and we gave that sum's delta function a Gaussian's standard deviation of 1.1 meV, which is four spacings of the lower half of the modes. The modes have Bose–Einstein statistics, and the structure is frozen at every temperature. Anharmonicity, the long free paths of sound waves, any electrons' heat and a film's interfaces are left out.", "known_error": "It usually reads low, and it failed its check on films. For about 55 bulk oxide glasses at room temperature, it gave a median 0.8 of the measured value, and 0.65 to 1.1 for eight in ten. About a quarter of those were measured as diffusivities, which we multiplied by our own heat capacities. For 19 oxide and nitride films the median was 0.8 too, but that range was 0.5 to 1.6, and it predicted the changes between one laboratory's films no better than assuming none. In–Zn and In–Ga–Zn oxides read 0.45 to 0.75, and no oxide of Hf or Zr could be checked. Other temperatures are nearly unchecked, and the cold values can be much lower still, as Si₃N₄'s was at 100 K.", "cautions": ["Some of these results are doubtful; see the notes after them."], "at_300_k_w_per_m_k": 0.805, "along_x_y_and_z_at_300_k_w_per_m_k": [0.788, 0.826, 0.8], "by_temperature_w_per_m_k": {"100 K": 0.392, "150 K": 0.544, "200 K": 0.658, "250 K": 0.743, "300 K": 0.805, "400 K": 0.886, "500 K": 0.932, "600 K": 0.961}, "notes_on_the_results": {"cautions": ["In this cell, some interpolated modes away from Γ are imaginary, and are left out."]}}, "dielectric_response": {"method": "Perturbation theory in r²SCAN+rVV10 by our DFT code, on a shifted 2×2×2 mesh, with the ions' part from the harmonic modes at Γ. One soft mode can dominate that part in a cell.", "known_error": "These weren't themselves checked against measurements. In 356 oxide cells both constants were a median 2% above those of a method in VASP, whose static constant erred by about 25% against measured oxides. That one was 1.6 to 1.8 times too high for five of nine films with much La or Zr, and only 0.4 to 0.6 of the four highest measured constants, those of Nb₂O₅, SrTa₂O₆, LaLuO₃ and a bismuth borate.", "electronic_dielectric_constant": 4.47, "static_dielectric_constant": 21.7, "mean_born_charges_e": {"Nb": 5.75, "O": -2.48, "Ta": 5.94, "Zr": 5.29}}, "run_times": ["r²SCAN+rVV10 relaxation, perturbation theory with a field and Allen–Feldman sums in our DFT code (104 atoms): 574 s on 16 vCPUs (AMD EPYC)."]}